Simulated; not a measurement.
{"formula": "Na3Pa2NpSe6", "space_group": "C2/m", "property": "magnetic ground state among collinear orders", "method": {"name": "r²SCAN+rVV10", "program": "dft", "known_error": "On compounds of Ce, Yb and the actinides in our tests, it told rightly whether a magnet has a net moment or is an antiferromagnet in 29 of 41, and gave moments to 30 of 43 that have no magnetic order."}, "notes": ["The moments are spins alone, and a site's is that within a sphere whose radius is about 0.4 of its atom's shortest bond.", "A label such as Se3 counts that element's sites, in the structure's order.", "The values with spin–orbit coupling rest on a further run, with no atom moved and the spins started along c. All the others leave it out. A small change in an actinide's spin doesn't show that the coupling matters little.", "The polarisation is averaged over about 0.1 eV.", "Few compounds of Pa have been made, so a missing competing phase is likelier than usual.", "A partly filled 5f shell has several states in r²SCAN, and a calculation can end in one that is up to 0.1 eV per atom above the lowest, with another gap and another ranking of the magnetic orders.", "The moments on protactinium and neptunium are the spins alone, without the orbital moment, which opposes the spin and is usually as large or larger. The real moments on protactinium and neptunium, and their order, may be quite different, or they may vanish.", "r²SCAN+rVV10 can give a metal moments that are too large, or that the real one lacks, and can choose the wrong order."], "caution": "Some of these results are doubtful; see the notes after them.", "values": {"magnetic_order": "ferromagnetic", "kind_of_order_is_decided_in_this_method": false, "net_moment_μB_per_formula_unit": 8.0, "magnetisation_T": 0.3, "site_moments_μB": {"Pa": 1.32, "Np": 3.74, "Se3": -0.04}, "spin_polarisation_at_fermi_level_percent": 99, "whole_band_gap_of_the_insulating_spin_eV": 2.6, "with_spin_orbit": {"sizes_of_spin_moments_μB": {"Pa": 1.24, "Np": 3.57}, "net_spin_moment_μB_per_formula_unit": 7.75}, "without_it_on_the_same_k_points": {"sizes_of_spin_moments_μB": {"Pa": 1.32, "Np": 3.74}, "net_spin_moment_μB_per_formula_unit": 8.0}, "list_of_orders": [{"order": "parallel spins", "energy_meV_per_magnetic_atom": 0}, {"order": "spins opposed in none of the Pa–Pa pairs at 3.73 Å, none of the Np–Pa pairs at 4.29 Å and all at 7.41 Å", "energy_meV_per_magnetic_atom": 0.4}, {"order": "parallel spins on Np with Pa opposed", "energy_meV_per_magnetic_atom": 22}, {"order": "spins opposed in all of the Pa–Pa pairs at 3.73 Å, none of the Np–Pa pairs at 4.29 Å and all at 7.41 Å", "energy_meV_per_magnetic_atom": 115}]}, "structure": {"cell": {"a": 18.498, "b": 4.089, "c": 8.517, "beta": 106.33}, "sites": [["Na", "2a", 0, 0, 0], ["Na", "4i", 0.3351, 0, 0.6564], ["Pa", "4i", 0.3242, 0, 0.1438], ["Np", "2c", 0, 0, 0.5], ["Se", "4i", 0.1654, 0, 0.6019], ["Se", "4i", 0.1628, 0, 0.0923], ["Se", "4i", 0.4911, 0, 0.2498]], "relaxed_in": "r²SCAN+rVV10", "starting_structure": "a calculated one from the Alexandria database"}, "ground_state": {"method": "r²SCAN+rVV10", "program": "dft", "energy_above_hull_meV_per_atom": 20}, "notes_on_the_results": {"notes": ["By their coarse meshes of k-points, the list's energies can be several meV off.", "The magnetic order is undecided, since the lowest states are too close to rank with confidence. One of them has opposed spins and no net moment, and the values are for another.", "This is the lowest state found from 14 collinear starts. The list's distances and energies, per Pa or Np atom, are from rougher runs with fewer k-points, on the structure relaxed from parallel spins. With the full k-points, and relaxed only where that promised a gain, the best other state lies 0.2 meV per Pa or Np atom higher. The list leaves out further states, from +58 up.", "It is a half-metal, with its gap in the minority spin. r²SCAN puts the filled 5f levels of protactinium and neptunium too high and the empty ones too low, which can close a gap, and then makes its magnetic order and spin polarisation unreliable."]}}